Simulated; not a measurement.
{"material": "amorphous SiO₂/largely crystalline HfO₂ with an oxide layer of Ra", "family": "dipole layers between amorphous silica and largely crystalline hafnia", "design": {"dopant": "Ra", "codopant": null, "share": 50}, "added_cations_1e14_per_cm2": {"Ra": 7.26}, "method": "Learned potentials made this structure. NEP89 quenched the two films, and PET-MAD relaxed them, and then, with every mass set to 25 u, melted the middle of the stack at 5000 K, held it at 3200 K for 4.5 ps, cooled it to 1400 K in 9 ps and then to 100 K, and relaxed it. r²SCAN at 500 eV (PAW, Γ point, dipole correction) then relaxed it for up to 12 steps, towards 0.12 eV/Å. Atoms tagged 0 stayed where the potentials put them, and those tagged 2 moved as one body. The undoped stacks' and crystalline oxides' values were calculated beforehand in the DFT code, with the same PAW files. A threshold shift is the vacuum step of a blank, which is the same stack with a layer of HfO₂, less this stack's.", "check_against_measurements": "This method missed its check: for six elements, differences between mean shifts were 0.32 V off, where 0.25 was allowed and predicting no change gives 0.44. That supports a large change's direction, and not its size. The other quantities are unchecked. No measured shift was compared for Ra.", "limits": "There is no silicon channel, gate metal or fixed charge, and the layer was put at the interface by hand. The potentials have no explicit long-range electrostatics. PET-MAD's energies favour large dipoles more than r²SCAN's do, so it probably exaggerates differences between layers. The slab's free faces can set its gap. The melt's height is fixed by an assumed volume for each oxide, which the added thickness mostly repeats.", "note": "This is one small glass. Its step scatters from glass to glass by 0.6 to 1.2 V, depending on the layer, so only the mean of many is a prediction. A state's shares are as the DFT code divides it among the atoms, and another division would give other shares.", "zero_of_the_shifts": "The blank only adds HfO₂ to HfO₂, which should shift nothing, yet its vacuum step lies 0.26 ± 0.05 V from that of the stack with no layer, for an unknown cause. So the zero of these shifts is unsure by about that much, and those from the blank were mostly more negative than the measured ones.", "threshold_shift_of_all_cells_V": {"mean": -1.057, "standard_error": 0.083, "cells": 127, "mean_from_the_stack_with_no_layer": -0.793}, "r2SCAN": {"vacuum_step_hafnia_less_silica_eV": -1.428, "slab_gap_eV": 3.416, "highest_filled_state_shares": {"O": 0.86, "Si": 0.0, "Hf": 0.0, "Ra": 0.13}, "lowest_empty_state_shares": {"O": 0.51, "Si": 0.01, "Hf": 0.15, "Ra": 0.33}, "threshold_shift_V": -0.349, "largest_force_left_eV_per_angstrom": 0.071, "dopants": {"Ra": {"effective_coordination_number": 5.86, "oxygen_bond_angstrom": 2.796, "share_of_its_oxygens_on_Si": 0.45, "share_of_its_oxygens_on_Hf": 0.64}}, "Si_O_Si_bridges": 43, "oxygens_on_one_Si": 10, "O_O_bonds": 0}, "structure_from_the_learned_potentials": {"cell_angstrom": [10.5, 10.5, 31.0], "elements": "O O Si O Si Si Si O O O O Si O O O O O O O Si O Si O Si O Si Si O O Si O Si O O O O O Si O O Si O Si Si O O Si O O O O Si Si O O O Si O Si O O O O O O O O Si O Si Si O O O O O Hf O O Hf Hf Hf O O Hf O O O O O Hf O O Hf Hf Hf Hf O O O O O Hf O Hf O O O Hf O O O O O O O Hf Hf Hf Hf Hf O Hf Hf O O O O O O Hf O O Hf O O O Hf O O Hf O O O O Ra Ra O O Ra Ra O O Ra O O Ra Ra Ra O", "tags": "1010111001001001011010101001001001000011101110100000010011100111011000101121211111112112222112121211112112212112222211111121211111112111122111111111111111111111", "positions_angstrom": [[3.622, 1.294, 10.252], [4.858, 1.587, 7.878], [5.825, 5.645, 10.366], [4.294, 5.002, 6.956], [9.74, 0.63, 11.451], [0.437, 3.397, 11.685], [5.789, 6.914, 15.808], [9.667, 4.363, 6.361], [8.791, 8.791, 8.504], [0.44, 1.72, 11.512], [9.619, 6.216, 8.024], [8.195, 3.984, 6.982], [4.562, 4.719, 10.871], [8.882, 0.385, 5.41], [7.023, 5.058, 6.626], [9.629, 3.892, 10.847], [2.601, 3.229, 6.145], [10.129, 9.683, 12.063], [7.277, 2.521, 10.486], [2.325, 1.642, 6.246], [0.962, 7.608, 12.82], [7.65, 1.052, 6.255], [3.108, 5.304, 13.1], [9.894, 7.629, 8.761], [9.12, 7.126, 15.585], [5.708, 5.776, 7.213], [1.197, 8.036, 6.485], [6.768, 7.676, 14.648], [0.794, 8.129, 8.082], [0.125, 5.529, 6.93], [5.455, 7.138, 10.954], [8.999, 10.402, 8.51], [2.305, 1.253, 7.849], [0.473, 8.553, 20.713], [0.942, 1.291, 5.503], [7.701, 0.554, 7.807], [5.988, 5.991, 8.801], [3.509, 1.893, 8.756], [6.598, 2.754, 13.034], [0.307, 3.585, 13.259], [3.07, 5.149, 11.525], [0.524, 9.231, 5.632], [4.223, 0.265, 11.365], [4.045, 7.694, 10.292], [8.397, 1.07, 12.291], [8.339, 3.732, 8.578], [8.154, 6.803, 14.28], [3.242, 3.494, 8.765], [4.696, 9.592, 7.322], [5.389, 7.23, 6.552], [7.774, 2.646, 6.203], [4.857, 0.524, 6.62], [4.173, 8.086, 7.229], [7.277, 5.071, 10.784], [3.883, 7.493, 8.723], [3.593, 0.827, 5.637], [8.164, 3.838, 10.169], [3.5, 0.194, 12.776], [10.164, 8.01, 12.003], [1.544, 5.079, 7.59], [6.196, 0.616, 5.722], [8.838, 7.51, 12.936], [1.811, 4.133, 11.118], [10.025, 7.541, 10.425], [0.556, 6.672, 5.864], [9.237, 0.478, 9.958], [6.793, 3.178, 16.172], [10.387, 0.167, 5.99], [2.803, 8.039, 6.369], [2.924, 4.26, 7.36], [6.936, 1.757, 11.85], [10.269, 0.291, 7.6], [8.907, 0.739, 18.98], [8.543, 1.064, 22.815], [6.212, 4.556, 23.767], [5.223, 9.811, 22.199], [1.937, 6.303, 24.744], [5.118, 6.272, 22.274], [2.05, 6.576, 19.065], [1.762, 6.498, 21.016], [1.904, 4.675, 17.852], [6.09, 4.01, 14.514], [5.123, 5.738, 14.938], [8.6, 7.968, 22.817], [9.622, 1.054, 24.521], [7.83, 5.245, 14.199], [1.321, 0.662, 19.2], [6.21, 1.056, 23.774], [8.408, 2.804, 24.868], [3.267, 8.054, 24.705], [7.1, 6.309, 23.148], [6.784, 6.338, 16.951], [4.664, 7.943, 16.378], [1.938, 9.8, 24.747], [4.204, 8.057, 22.863], [7.101, 2.805, 23.149], [1.807, 2.625, 20.918], [8.406, 6.298, 24.864], [8.743, 7.891, 18.772], [2.494, 3.053, 18.983], [8.058, 9.727, 21.133], [0.676, 0.925, 21.577], [9.624, 4.554, 24.508], [0.076, 5.591, 17.448], [5.346, 1.657, 16.38], [3.263, 1.052, 24.694], [0.186, 2.796, 23.805], [5.229, 7.232, 19.23], [7.101, 9.806, 23.152], [8.592, 4.544, 22.782], [2.696, 2.726, 22.847], [8.406, 9.8, 24.874], [0.185, 6.302, 23.808], [0.184, 9.8, 23.817], [6.21, 8.056, 23.775], [0.898, 4.549, 25.581], [4.139, 4.562, 22.874], [4.234, 1.063, 22.864], [3.185, 1.079, 18.506], [3.718, 7.519, 18.215], [8.895, 4.562, 20.729], [8.265, 4.798, 18.81], [9.623, 8.054, 24.517], [9.052, 7.883, 20.826], [3.265, 4.556, 24.693], [2.701, 6.361, 22.917], [10.372, 3.142, 20.423], [2.744, 9.896, 22.855], [3.43, 0.803, 16.583], [1.452, 3.586, 16.324], [8.735, 6.335, 17.556], [7.795, 2.785, 21.075], [0.897, 1.054, 25.59], [9.262, 1.224, 20.831], [2.634, 4.607, 21.133], [7.67, 6.299, 21.11], [10.288, 6.063, 20.861], [1.936, 2.801, 24.742], [0.896, 8.049, 25.589], [3.588, 5.553, 17.379], [1.998, 9.904, 20.844], [5.836, 0.587, 11.572], [5.115, 1.812, 18.389], [5.151, 2.855, 22.238], [10.228, 0.566, 15.815], [8.268, 10.132, 14.563], [0.297, 9.427, 17.595], [3.999, 9.228, 10.766], [4.57, 2.748, 14.875], [6.453, 9.781, 18.941], [5.555, 4.58, 19.104], [2.899, 6.722, 10.932], [3.22, 9.495, 18.823], [0.925, 5.573, 14.574], [6.59, 0.191, 16.368], [3.344, 1.107, 20.819], [2.054, 1.721, 14.403], [3.507, 8.087, 13.567], [9.324, 2.632, 17.098], [3.062, 8.097, 21.109]]}, "structure_after_r2SCAN": {"cell_angstrom": [10.5, 10.5, 31.0], "elements": "O O Si O Si Si Si O O O O Si O O O O O O O Si O Si O Si O Si Si O O Si O Si O O O O O Si O O Si O Si Si O O Si O O O O Si Si O O O Si O Si O O O O O O O O Si O Si Si O O O O O Hf O O Hf Hf Hf O O Hf O O O O O Hf O O Hf Hf Hf Hf O O O O O Hf O Hf O O O Hf O O O O O O O Hf Hf Hf Hf Hf O Hf Hf O O O O O O Hf O O Hf O O O Hf O O Hf O O O O Ra Ra O O Ra Ra O O Ra O O Ra Ra Ra O", "tags": "1010111001001001011010101001001001000011101110100000010011100111011000101121211111112112222112121211112112212112222211111121211111112111122111111111111111111111", "positions_angstrom": [[3.618, 1.287, 10.244], [4.858, 1.587, 7.878], [5.809, 5.642, 10.368], [4.294, 5.002, 6.956], [9.726, 0.645, 11.443], [0.428, 3.403, 11.686], [5.819, 6.987, 15.841], [9.667, 4.363, 6.361], [8.791, 8.791, 8.504], [0.43, 1.728, 11.51], [9.619, 6.216, 8.024], [8.195, 3.984, 6.982], [4.54, 4.719, 10.852], [8.882, 0.385, 5.41], [7.023, 5.058, 6.626], [9.625, 3.898, 10.831], [2.601, 3.229, 6.145], [10.109, 9.699, 12.051], [7.258, 2.539, 10.49], [2.325, 1.642, 6.246], [0.963, 7.617, 12.81], [7.65, 1.052, 6.255], [3.108, 5.312, 13.088], [9.894, 7.629, 8.761], [9.13, 7.2, 15.606], [5.708, 5.776, 7.213], [1.197, 8.036, 6.485], [6.779, 7.75, 14.672], [0.794, 8.129, 8.082], [0.125, 5.529, 6.93], [5.435, 7.13, 10.962], [8.999, 10.402, 8.51], [2.305, 1.253, 7.849], [0.539, 8.678, 20.824], [0.942, 1.291, 5.503], [7.701, 0.554, 7.807], [5.988, 5.991, 8.801], [3.509, 1.893, 8.756], [6.64, 2.802, 13.063], [0.296, 3.604, 13.249], [3.047, 5.153, 11.517], [0.524, 9.231, 5.632], [4.211, 0.273, 11.386], [4.032, 7.702, 10.295], [8.383, 1.076, 12.285], [8.339, 3.732, 8.578], [8.163, 6.872, 14.298], [3.242, 3.494, 8.765], [4.696, 9.592, 7.322], [5.389, 7.23, 6.552], [7.774, 2.646, 6.203], [4.857, 0.524, 6.62], [4.173, 8.086, 7.229], [7.27, 5.085, 10.774], [3.883, 7.493, 8.723], [3.593, 0.827, 5.637], [8.157, 3.846, 10.174], [3.482, 0.197, 12.785], [10.167, 8.033, 12.006], [1.544, 5.079, 7.59], [6.196, 0.616, 5.722], [8.837, 7.564, 12.948], [1.794, 4.142, 11.097], [10.023, 7.551, 10.42], [0.556, 6.672, 5.864], [9.232, 0.499, 9.945], [6.77, 3.331, 16.27], [10.387, 0.167, 5.99], [2.803, 8.039, 6.369], [2.924, 4.26, 7.36], [6.932, 1.792, 11.875], [10.269, 0.291, 7.6], [9.006, 0.824, 19.083], [8.619, 1.198, 22.897], [6.284, 4.686, 23.843], [5.288, 9.941, 22.298], [2.01, 6.432, 24.819], [5.184, 6.405, 22.375], [2.093, 6.722, 19.151], [1.825, 6.633, 21.086], [1.937, 4.782, 17.931], [6.108, 4.071, 14.55], [5.151, 5.808, 14.97], [8.686, 8.079, 22.896], [9.695, 1.184, 24.597], [7.848, 5.314, 14.198], [1.42, 0.856, 19.353], [6.283, 1.186, 23.85], [8.481, 2.933, 24.944], [3.339, 8.184, 24.781], [7.172, 6.438, 23.224], [6.819, 6.448, 16.998], [4.686, 8.017, 16.408], [2.01, 9.93, 24.823], [4.273, 8.189, 22.944], [7.173, 2.935, 23.225], [1.871, 2.724, 20.966], [8.479, 6.428, 24.94], [8.817, 7.977, 18.845], [2.617, 3.187, 19.073], [8.101, 9.833, 21.239], [0.729, 1.045, 21.684], [9.696, 4.684, 24.584], [0.135, 5.75, 17.486], [5.398, 1.747, 16.429], [3.335, 1.182, 24.77], [0.258, 2.926, 23.881], [5.256, 7.319, 19.268], [7.173, 9.936, 23.228], [8.678, 4.666, 22.86], [2.751, 2.861, 22.929], [8.478, 9.93, 24.95], [0.257, 6.431, 23.884], [0.257, 9.93, 23.892], [6.282, 8.186, 23.851], [0.97, 4.679, 25.657], [4.187, 4.695, 22.932], [4.298, 1.196, 22.938], [3.288, 1.196, 18.585], [3.762, 7.623, 18.26], [8.952, 4.686, 20.78], [8.35, 4.901, 18.866], [9.695, 8.184, 24.593], [9.126, 7.998, 20.89], [3.337, 4.686, 24.769], [2.764, 6.488, 23.004], [10.43, 3.258, 20.492], [2.805, 10.017, 22.946], [3.457, 0.955, 16.676], [1.492, 3.675, 16.442], [8.778, 6.436, 17.6], [7.848, 2.923, 21.165], [0.969, 1.184, 25.666], [9.335, 1.366, 20.908], [2.696, 4.738, 21.213], [7.734, 6.409, 21.197], [10.35, 6.175, 20.947], [2.009, 2.931, 24.817], [0.968, 8.178, 25.664], [3.6, 5.667, 17.437], [2.074, 10.025, 20.922], [5.815, 0.636, 11.598], [5.212, 1.868, 18.466], [5.217, 2.987, 22.328], [10.333, 0.602, 15.848], [8.364, 10.131, 14.563], [0.363, 9.569, 17.718], [4.018, 9.236, 10.765], [4.626, 2.782, 14.887], [6.565, 9.848, 18.95], [5.633, 4.615, 19.068], [2.882, 6.722, 10.911], [3.261, 9.612, 18.923], [0.864, 5.603, 14.596], [6.65, 0.308, 16.353], [3.42, 1.224, 20.95], [2.078, 1.81, 14.446], [3.584, 8.021, 13.511], [9.383, 2.656, 17.106], [3.135, 8.222, 21.206]]}, "run_times": ["melt and quench of 2 cells with the learned potential PET-MAD, 64 runs (160 atoms): 1,939 to 7,159 s each on 4 vCPUs (AMD EPYC, Intel Xeon).", "r²SCAN relaxation, 127 runs (160 atoms): 325 to 2,593 s each on 16 vCPUs (AMD EPYC, Intel Xeon).", "HSE06 single point, 4 runs (160 atoms): 514 to 801 s each on 16 vCPUs (AMD EPYC, Intel Xeon)."]}